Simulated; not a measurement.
{"formula": "SrCuZn6", "space_group": "P4/mmm", "property": "plasma frequency and Fermi velocity", "method": {"name": "r²SCAN", "program": "The DFT code and BoltzTraP2 26.3.1", "known_error": "In our tests on 28 metals, its plasma frequencies missed the measured ones by 13% in the median and were mostly too high, most of all in the magnets Fe and FeSn, at 1.7 and 2.6 times the measured."}, "notes": ["BoltzTraP2 interpolated the bands from 354 irreducible k-points. The sums over the Fermi surface are at 300 K, without spin–orbit coupling. The plasma frequency is Drude's, unscreened. All electrons are taken to have one mean free path λ, which isn't calculated. Correlations that make electrons heavier are left out."], "values": {"plasma_frequency_eV": 6.35, "rms_fermi_velocity_1e5_m_per_s": 8.23, "resistivity_times_mean_free_path_1e-16_ohm_m2": 10.6, "lowest_plasma_frequency_eV": 5.53, "highest_plasma_frequency_eV": 6.72, "resistivity_times_mean_free_path_along_best_axis_1e-16_ohm_m2": 9.27, "resistivity_times_mean_free_path_along_worst_axis_1e-16_ohm_m2": 14.9}, "structure": {"cell": {"a": 4.229, "c": 8.112}, "sites": [["Sr", "1a", 0, 0, 0], ["Cu", "1b", 0, 0, 0.5], ["Zn", "2h", 0.5, 0.5, 0.1579], ["Zn", "4i", 0, 0.5, 0.339]], "relaxed_in": "r²SCAN", "starting_structure": "a calculated one from the Alexandria database"}, "ground_state": {"method": "r²SCAN", "program": "dft", "energy_above_hull_meV_per_atom": 110, "magnetic_order": "none"}, "notes_on_the_results": {"notes": ["The plasma frequency is 6.72 eV in the ab plane and 5.53 along c, with a root mean square of 6.35. On their own k-mesh, these sums have 0.41 states per eV and atom at the Fermi level.", "The resistivity times λ is 9.27 × 10⁻¹⁶ Ω m² in the ab plane and 14.9 along c, with a harmonic mean of 10.6."]}, "run_times": {"this_property": ["r²SCAN single point with band energies, 2 runs (8 atoms, 294 k-points): 9 s (bands at 60 k-points) and 13 s (bands at 147 k-points) on 4 vCPUs (Intel Xeon).", "r²SCAN single point with band energies, 3 runs (8 atoms, 294 k-points): from 9 s (bands at 354 k-points) to 21 s (bands at 320 k-points) on 16 vCPUs, summing to 39 s.", "BoltzTraP2, band interpolation and Boltzmann transport, 3 runs (8 atoms, 8 bands): from 17 s (60 irreducible k-points) to 18 s (354 irreducible k-points) on 4 vCPUs (AMD EPYC), summing to 53 s.", "Together these used 15 vCPU-minutes."]}}